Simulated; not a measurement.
{"formula": "RbKNbF6", "space_group": "P-31c", "property": "electric field gradients and quadrupole couplings", "method": {"name": "r²SCAN", "program": "dft", "known_error": "In our tests on 74 crystals, none a known magnet or with a U, 83 quadrupole couplings lay typically 10% from the measured ones, but small ones can be far off, and in four salts with nearly degenerate d orbitals Fe's Mössbauer splittings were mostly 1.6 to 3 times too large."}, "notes": ["The gradients are for atoms at rest. Vzz is the tensor's principal value of largest size. A coupling is the size of eQVzz/h, for the isotope's tabulated quadrupole moment Q (Stone, IAEA, INDC(NDS)-0833, 2021).", "The gradients are those of the magnetic state, whose order, uneven filling of the orbitals or slight distortion can give a site a gradient or an asymmetry that the structure's symmetry forbids. Where it makes a site's atoms differ, the largest is given. An NQR line leaves out the hyperfine field of that order, which would split it.", "The remaining notes are on the crystal's structure and ground state.", "r²SCAN can choose the wrong magnetic order, or give one to a crystal that really has none."], "caution": "The crystal's structure or ground state is in some doubt; see the notes after the results.", "structure": {"cell": {"a": 6.552, "c": 9.453}, "sites": [["Rb", "2b", 0, 0, 0], ["K", "2c", "1/3", "2/3", 0.25], ["Nb", "2d", "2/3", "1/3", 0.25], ["F", "12i", 0.0726, 0.4074, 0.6417]], "relaxed_in": "r²SCAN", "starting_structure": "a calculated one from the Alexandria database"}, "values": {"sites": {"Rb": {"Vzz_1e21_V_per_m2": 4.3, "asymmetry": 0.0, "isotope": "87Rb", "quadrupole_coupling_size_MHz": 13.9, "highest_NQR_line_MHz": 6.93}, "K": {"Vzz_1e21_V_per_m2": 2.24, "asymmetry": 0.0, "isotope": "39K", "quadrupole_coupling_size_MHz": 3.27, "highest_NQR_line_MHz": 1.63}, "Nb": {"Vzz_1e21_V_per_m2": -9.77, "asymmetry": 0.0, "Vzz_axis": "along c", "isotope": "93Nb", "quadrupole_coupling_size_MHz": 75.6, "highest_NQR_line_MHz": 12.6}, "F": {"Vzz_1e21_V_per_m2": 4.62, "asymmetry": 0.6}}}, "ground_state": {"method": "r²SCAN", "program": "dft", "energy_above_hull_meV_per_atom": 39, "magnetic_order": "ferromagnetic", "kind_of_order_is_decided_in_this_method": false}, "notes_on_the_results": {"notes": ["By Löwdin's projections, Nb's d orbitals hold 2.90 electrons, and dxy + dx²−y² − (dxz + dyz)/2 − dz² is −0.63, with z along the axis of Vzz. These counts move charge from anions to cations, so they compare only between sites with like neighbours, and to about 0.03 electron. A positive imbalance makes Vzz more positive, but uneven p orbitals, which aren't counted, often outweigh it.", "The remaining notes are on the crystal's structure and ground state.", "The magnetic order is undecided, since the lowest states are too close to rank with confidence.", "Without a U, the gap in r²SCAN of a compound with moments on an open d shell can be several times too narrow."]}, "run_times": {"this_property": ["r²SCAN single point with electric field gradients (18 atoms, 144 k-points, spin-polarised): 21 s on 16 vCPUs (Intel Xeon).", "r²SCAN single point (18 atoms, 144 k-points, spin-polarised): 37 s on 16 vCPUs (Intel Xeon).", "Together these used 15 vCPU-minutes."]}}